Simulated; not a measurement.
{"formula": "MgZn6Al2", "space_group": "Immm", "property": "plasma frequency and Fermi velocity", "method": {"name": "r²SCAN", "program": "The DFT code and BoltzTraP2 26.3.1", "known_error": "In our tests on 28 metals, its plasma frequencies missed the measured ones by 13% in the median and were mostly too high, most of all in the magnets Fe and FeSn, at 1.7 and 2.6 times the measured."}, "notes": ["BoltzTraP2 interpolated the bands from 1773 irreducible k-points. The sums over the Fermi surface are at 300 K, without spin–orbit coupling. The plasma frequency is Drude's, unscreened. All electrons are taken to have one mean free path λ, which isn't calculated. Correlations that make electrons heavier are left out."], "values": {"plasma_frequency_eV": 7.13, "rms_fermi_velocity_1e5_m_per_s": 10.3, "resistivity_times_mean_free_path_1e-16_ohm_m2": 10.6, "lowest_plasma_frequency_eV": 6.76, "highest_plasma_frequency_eV": 7.8, "resistivity_times_mean_free_path_along_best_axis_1e-16_ohm_m2": 9.87, "resistivity_times_mean_free_path_along_worst_axis_1e-16_ohm_m2": 11.2}, "structure": {"cell": {"a": 3.039, "b": 7.281, "c": 12.83}, "sites": [["Mg", "2a", 0, 0, 0], ["Zn", "4h", 0, 0.1741, 0.5], ["Zn", "8l", 0, 0.3241, 0.3243], ["Al", "4j", 0.5, 0, 0.3545]], "relaxed_in": "r²SCAN", "starting_structure": "a calculated one from the Alexandria database"}, "ground_state": {"method": "r²SCAN", "program": "dft", "energy_above_hull_meV_per_atom": 73, "magnetic_order": "none"}, "notes_on_the_results": {"notes": ["The plasma frequency is 7.80 eV along a, 6.77 along b and 6.76 along c, with a root mean square of 7.13. On their own k-mesh, these sums have 0.29 states per eV and atom at the Fermi level.", "The resistivity times λ is 9.87 × 10⁻¹⁶ Ω m² along a, 10.9 along b and 11.2 along c, with a harmonic mean of 10.6.", "The remaining notes are on the crystal's structure and ground state.", "The crystal's relaxation began in space group C2/m with 9 atoms in the primitive cell, and ended within 0.03 Å of the higher symmetry of space group Immm."]}, "run_times": {"this_property": ["r²SCAN single point with band energies (9 atoms, 320 k-points, bands at 98 k-points): 20 s on 4 vCPUs (AMD EPYC).", "r²SCAN single point with band energies, 6 runs (9 atoms, 320 k-points): from 9 s (bands at 250 k-points) to 31 s (bands at 1,773 k-points) on 16 vCPUs, summing to 91 s.", "BoltzTraP2, band interpolation and Boltzmann transport, 4 runs (9 atoms, 7 bands): from 14 s (98 irreducible k-points) to 30 s (1,773 irreducible k-points) on 4 vCPUs (AMD EPYC), summing to 83 s.", "Together these used 31 vCPU-minutes."]}}